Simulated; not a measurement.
{"formula": "PbMgFe2O6", "space_group": "R3", "property": "band gap", "method": {"name": "HSE06, without phonons or spin–orbit coupling, but for the values that name the coupling", "program": "dft", "known_error": "In our tests on 44 magnetic insulators of 3d metals, HSE06 missed the measured gap, mostly an edge of absorption, by 0.7 eV on average, and was usually too wide."}, "notes": ["The least direct gap is taken within one spin.", "HSE06's band edges were sought on its k-mesh, at points where the ground state's bands lie at or near their edges, and where its own levels pointed to a narrower gap. So a place that symmetry doesn't fix is usually taken from those bands, and is only rough.", "That is with the moments along c, and is only an estimate, since a magnet's band edges may be other states in the two methods.", "Coordinates of k are in the reciprocal axes of the conventional cell.", "The remaining notes are on the crystal's structure and ground state.", "r²SCAN+U can choose the wrong magnetic order, or give one to a crystal that really has none."], "values": {"band_gap_eV": 2.46, "gap_type": "indirect", "valence_top_at": "near k = (0, 0, 0.75)", "conduction_bottom_at": "Γ", "least_direct_gap_eV": 2.7, "least_direct_gap_at": "near k = (0, 0, 0.16)", "band_gap_with_spin_orbit_eV": 2.48, "sizes_of_the_largest_moments_within_atomic_spheres_μB": {"Fe": 3.99}}, "structure": {"cell": {"a": 5.244, "c": 13.992}, "sites": [["Pb", "3a", 0, 0, 0], ["Mg", "3a", 0, 0, 0.4943], ["Fe", "3a", 0, 0, 0.2802], ["Fe", "3a", 0, 0, 0.7882], ["O", "9b", 0.019, 0.6455, 0.552], ["O", "9b", 0.0236, 0.3891, 0.0544]], "relaxed_in": "r²SCAN+U (U = 2.5 eV on Fe)", "starting_structure": "a calculated one from the Alexandria database"}, "ground_state": {"method": "r²SCAN+U", "program": "dft", "energy_above_hull_meV_per_atom": 35, "band_gap_eV": 1.54, "band_gap_with_spin_orbit_eV": 1.56, "magnetic_order": "ferrimagnetic"}, "notes_on_the_results": {"notes": ["Both edges belong to the spin of the negative moments.", "The gap with spin–orbit coupling is HSE06's, plus the 0.02 eV that the coupling adds to the gap in r²SCAN+U on this structure.", "The remaining notes are on the crystal's structure and ground state.", "Its opposed Fe moments are equal, as in an antiferromagnet, and it counts as ferrimagnetic only because no symmetry relates their sites."]}, "run_times": {"this_property": ["HSE06 single point with band energies (10 atoms, 4×4×4 k-mesh, bands at 2 k-points, spin-polarised): 32 s on 16 vCPUs (Intel Xeon)."]}}